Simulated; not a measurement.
{"formula": "CaNi2Si2", "space_group": "I4/mmm", "property": "surface energy and work function", "of": {"face": "(1 0 1)", "termination": "half a plane of Ca, with Ni at 0.92 Å beneath it as cut"}, "method": {"name": "r²SCAN on a slab", "program": "dft", "known_error": "In our r²SCAN tests, work functions were 0.2 eV too low on average and up to 0.7 (37 faces of 16 crystals), and five elements' mean surface energies within 21% of measurement; compounds' are untested."}, "notes": ["The slab has no spin, so any moment that Ni would take up at the face is left out.", "The surface stress is rough: in our test on one face of a metal, it went from 0.8 to 1.9 N/m with the mesh and the thickness.", "The cut leaves half of one plane on each side, and a face that ends in a whole plane can have very different values.", "The cut breaks 19.4 Ca–Ni (3.12 Å), 19.4 Ca–Si (3.07 Å), 9.7 Ni–Ni (2.80 Å) and 9.7 Ni–Si (2.29 Å) bonds per nm², for the two new faces together.", "The slab is bare and stoichiometric. A learned potential (PET-OMat) chose its cut and starting positions, from which r²SCAN relaxed it. A reconstruction may have been missed, and no other thickness was tried."], "values": {"surface_energy_J_per_m2": 1.5, "work_function_eV": 2.72, "tensile_surface_stress_averaged_over_directions_N_per_m": 0.8, "outer_atoms_move_out_from_slab_middle_A": {"Ca": -0.12}}, "structure": {"cell": {"a": 3.96, "c": 9.65}, "sites": [["Ca", "2a", 0, 0, 0], ["Ni", "4d", 0, 0.5, 0.25], ["Si", "4e", 0, 0, 0.369]], "relaxed_in": "r²SCAN", "starting_structure": "a calculated one from the Materials Project", "slab": {"atoms": 40, "thickness_A": 14.7, "surface_cell": {"a": 5.58, "b": 7.91, "gamma": 110.5}}}, "ground_state": {"method": "r²SCAN", "program": "dft", "energy_above_hull_meV_per_atom": 0, "magnetic_order": "none"}, "notes_on_the_results": {"notes": ["Another cut of this face gives 1.57 J/m², as the mean of its two sides."]}, "run_times": {"this_property": ["The learned potential PET-OMat, first guess at the structure, which DFT may not use (5 atoms): 14 s on 4 vCPUs (Intel Xeon).", "The learned potential PET-OMat, screening and relaxations of candidate slabs, 3 runs (at most 112 atoms): from 38 s (1 face) to 3.0 min (12 faces) on 16 vCPUs, summing to 4.3 min.", "r²SCAN relaxation in a fixed cell (30 atoms, 50 k-points, cell with vacuum, 4 steps): 4.8 min on 4 vCPUs (Intel Xeon Platinum 8488C).", "r²SCAN single point, 4 runs: from 9 s (5 atoms, 14×14×14 k-mesh) to 3.8 min (30 atoms, 98 k-points, cell with vacuum) on 4 vCPUs, summing to 5.0 min.", "r²SCAN relaxation in a fixed cell, 4 runs (cell with vacuum): from 18 s (15 atoms, 100 k-points, 4 steps) to 61 s (40 atoms, 35 k-points, 5 steps) on 16 vCPUs (AMD EPYC), summing to 2.5 min.", "r²SCAN single point, 2 runs: 39 s (5 atoms, 3,528 k-points) and 52 s (15 atoms, 196 k-points, cell with vacuum) on 4 vCPUs (AMD EPYC).", "r²SCAN single point, 4 runs: from 37 s (10 atoms, 1,260 k-points) to 79 s (40 atoms, 70 k-points, cell with vacuum) on 16 vCPUs (AMD EPYC), summing to 3.6 min.", "Together these used 3.6 vCPU-hours.", "These runs were for 5 cuts of its faces together."]}}